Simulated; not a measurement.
{"formula": "YPd5Si", "space_group": "P4/mmm", "property": "Bader charges", "method": {"name": "r²SCAN, with Bader's analysis of the density", "program": "our DFT code", "known_error": "In our tests on over 100 crystals, our DFT code's and VASP's mean charges of an element differed by 0.01 e in the median, and by about 0.3 e at most, in perchlorates, where our DFT code's match a calculation with all the electrons."}, "notes": ["Sites are numbered by element in the order of the structure's list, and are given only where an element's atoms differ by 0.05 e or more.", "A Bader charge is not an oxidation state: in a salt it's usually smaller, and in an alloy it also counts how the atoms share the space.", "Our own script averages the atoms' charges, and gives any maximum of the density on a bond between two like atoms of a non-metal or metalloid to those atoms.", "Electrons between the atoms, as in an electride, count as an atom's unless the density has a maximum there."], "structure": {"cell": {"a": 4.009, "c": 7.101}, "sites": [["Y", "1a", 0, 0, 0], ["Pd", "1c", 0.5, 0.5, 0], ["Pd", "4i", 0, 0.5, 0.3016], ["Si", "1d", 0.5, 0.5, 0.5]], "relaxed_in": "r²SCAN", "starting_structure": "a calculated one from the Alexandria database"}, "values": {"mean_charges_e": {"Y": 1.73, "Pd": -0.53, "Si": 0.93}, "charges_of_unlike_sites_e": {"Pd1": -0.63, "Pd2": -0.51}, "mean_basin_volumes_Å3": {"Y": 13.1, "Pd": 18.1, "Si": 10.3}}, "ground_state": {"method": "r²SCAN", "program": "our DFT code", "energy_above_hull_meV_per_atom": 0, "magnetic_order": "none"}, "run_times": {"this_property": ["Our DFT code, r²SCAN single point with Bader charges (7 atoms, 720 k-points): 14 s on 4 vCPUs (AMD EPYC)."]}}